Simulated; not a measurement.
{"formula": "Sb2Se3", "space_group": "R-3m", "property": "lattice thermal conductivity", "of": {"temperature_K": 600}, "method": {"name": "the phonons' Boltzmann equation with three-phonon, four-phonon and isotope scattering, and wave-like tunnelling between branches, on forces from r²SCAN+rVV10", "program": "The DFT code, phono3py 4.13 and FourPhonon 1.3, with our own scripts for the force constants", "known_error": "In our tests near 300 K, some in PBEsol, crystals that were too anharmonic for this method or had imaginary modes came out at 0.3 to 4 times the measured value."}, "notes": ["An element's sites are numbered in the order in which the structure lists them.", "Wavevectors q are in the reciprocal axes of the conventional cell.", "The values leave out spin–orbit coupling.", "The remaining notes are on the crystal's structure and ground state.", "With spin–orbit coupling a gap in r²SCAN+rVV10 is usually too narrow, so it needn't be nearer the real one than the gap without."], "caution": "Some of these results are doubtful; see the notes after them.", "structure": {"cell": {"a": 4.03, "c": 28.992}, "sites": [["Sb", "6c", 0, 0, 0.3981], ["Se", "3a", 0, 0, 0], ["Se", "6c", 0, 0, 0.2153]], "relaxed_in": "r²SCAN+rVV10", "starting_structure": "a calculated one from the Open Quantum Materials Database"}, "values": {"conductivity_W_per_m_K": null}, "ground_state": {"method": "r²SCAN+rVV10", "program": "dft", "energy_above_hull_meV_per_atom": 17, "magnetic_order": "none"}, "notes_on_the_results": {"notes": ["The conductivity isn't settled, since at 600 K the calculated widths of its phonons are on average 25.6% of their frequencies, counting none as over 100%, and we trust this perturbation theory only up to 8%. The fitted force constants give no imaginary phonon.", "Much of the heat would pass by tunnelling between modes, which this method overestimates in a crystal of weakly bound layers, chains or molecules. The solution itself came to 0.75 W/(m K), as a mean over directions. That and the figures below may be far off, and count as no values. In our tests, crystals that were too anharmonic mostly came out at 0.4 to 0.9 times their measured conductivities, but CuI at 4 times. The force constants were fitted to the forces in 114 randomly displaced supercells, without the long-range forces of Born charges, for which the crystal's gap in r²SCAN+rVV10 is too narrow.", "By direction, the solution came to 0.92 W/(m K) in the plane of a and b, and 0.42 along c. The lowest isn't settled, since much of it is tunnelling between modes, which this method overestimates across weakly bound layers or chains.", "The heat capacity is 1.51 MJ/(m³ K). In displacements as large as classical thermal motion's, the cubic forces are 28% of the harmonic ones. The strongest bonds set that figure, which says little of a loosely held atom. Over all the modes, most of which carry little heat, the phonons' widths are on average 25.6% of their frequencies. Four-phonon collisions make 18% of the scattering of those that carry the heat.", "Half of the heat is carried by phonons below 32 cm⁻¹, and nine tenths below 109, in a spectrum that reaches 210. Half is carried by free paths of over 5.0 nm, in modes that hold 1.2% of the heat capacity. Half is carried by phonons that are faster than 1.8 km/s, and half by those that live longer than 2.6 ps. These medians follow whichever modes still carry the heat, so more scattering can raise them.", "By frequency, in steps of 20 cm⁻¹ from zero, the shares of the heat are 27, 34, 11, 9, 7, 4, 2 and 3%, with 3% above 160. By branch, counted from the lowest at each wavevector, the first 6 carry 27, 22, 22, 3, 5 and 3%, and the other 9 together 17%.", "These are the 8 modes with the largest shares of the heat on this mesh of 2,601 wavevectors, each with its number of equivalent wavevectors, its frequency, speed and lifetime, and their joint share: branch 1 at q = (1/17, 0, 0), ×6, 9 cm⁻¹, 2.0 km/s, 28 ps, 4.2%; branch 3 at q = (0, 0, 1/3), ×2, 10 cm⁻¹, 2.5 km/s, 55 ps, 3.0%; branch 3 at q = (1/17, 0, 0), ×6, 22 cm⁻¹, 3.8 km/s, 5.5 ps, 2.9%; branch 2 at q = (1/17, 0, 0), ×6, 13 cm⁻¹, 2.2 km/s, 14 ps, 2.7%; branch 2 at q = (0, 1/17, 1/3), ×6, 11 cm⁻¹, 1.9 km/s, 21 ps, 2.3%; branch 3 at q = (1/17, 0, 1/3), ×6, 22 cm⁻¹, 3.2 km/s, 6.7 ps, 2.0%; branch 1 at q = (1/17, 0, 1/3), ×6, 12 cm⁻¹, 2.0 km/s, 17 ps, 2.0%; branch 3 at q = (0, 1/17, 1/3), ×6, 25 cm⁻¹, 3.3 km/s, 4.7 ps, 1.6%. The modes nearest Γ also stand for the longer waves that the mesh misses, so their shares, and those of the lowest frequencies, depend on the mesh. The four-phonon rates are sampled at random, so the lifetime and share of a mode that is scattered mostly that way can be far off.", "It would be 13% higher without four-phonon scattering, the same with one isotope of each element, and the same by relaxation times, which treat every collision as resisting the flow. Tunnelling between modes gives 50% of it, or 0.38 W/(m K), which is left out of the shares of the heat above. Our own correction for the longest sound waves, which phono3py's mesh samples poorly, gives 5% of the conductivity. In grains of 100 nm, whose walls scatter every phonon, it is 0.70 W/(m K), or 93% as much. Of the heat in those grains, tunnelling aside, half is carried below 36 cm⁻¹ and nine tenths below 116, and the lowest three branches carry 68%. Tunnelling isn't calculated again for the mean values without four-phonon scattering, with one isotope of each element and in grains, but is held at 0.38 W/(m K).", "By the fitted force constants, the lowest optical mode at Γ is 51 cm⁻¹, moving the atoms mostly perpendicular to c, with 77% of its kinetic energy on Sb and 23% on Se (23% on Se2); and the lowest mode of the waves that double the cell, at q = (0, 0, 3/2), is 18 cm⁻¹, moving the atoms mostly perpendicular to c, with 63% of its kinetic energy on Sb and 37% on Se (24% on Se2 and 13% on Se1). Under 40 cm⁻¹ the fit can be off by tens of cm⁻¹, and can hide a weak instability.", "At 600 K its phonons are strongly damped. Heat then also shifts their frequencies, which is left out, and can change the value by a third or more.", "A separate calculation of its harmonic spectrum, by frozen waves, found no imaginary mode at its own wavevectors.", "The remaining notes are on the crystal's structure and ground state.", "The crystal lies 17 meV per atom above another structure of this formula, a measured one (COD 1537807) in space group Pnma, whose strongest bonds, judged by their lengths, form chains.", "In r²SCAN+rVV10, a gap as narrow as this crystal's is often half the real one, or less."]}, "run_times": {"this_property": ["Drawing of randomly displaced supercells: 1 s on 4 vCPUs (AMD EPYC).", "r²SCAN+rVV10 single point, 118 runs: from 10 s (20 atoms, 3×3×3 k-mesh) to 52 s (30 atoms, 36 k-points) on 16 vCPUs, summing to 43 min.", "phono3py and FourPhonon, phonon Boltzmann transport with three-phonon scattering and randomly sampled four-phonon processes, after a fit of force constants to given forces (5 atoms, 2,601 three-phonon q-points): 5.8 min on 16 vCPUs (AMD EPYC).", "Together these used 13 vCPU-hours."]}}